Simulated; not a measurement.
{"formula": "Co2VO3(PO4)", "space_group": "Cm", "property": "piezoelectric response", "method": {"name": "r²SCAN+U (U = 2.3 eV on Co and 1 eV on V), from the Berry phases and stresses of strained cells, the Born charges and the vibrations at Γ, at 0 K, with those charges from Berry phases, and with the electronic permittivity in HSE06, in its magnetic order", "program": "dft", "known_error": "In our tests of r²SCAN on three crystals like wurtzite, d₃₃ was 2 to 20% from the measured one, and a soft crystal's coefficients, or those whose electrons' and atoms' parts largely cancel, can be much further off; none of those tests was on a magnet."}, "notes": ["Perturbation theory here doesn't take r²SCAN with spin, so the electronic permittivity, on which k² and g rest in part, is HSE06's. In our tests HSE06's electronic permittivity was 5% below the measured one in MnO, and 7 to 25% below PBEsol+U's in four oxides.", "The coefficients are the independent ones of one domain, in Voigt's notation, with x along a and y in the plane of a and b. e is for a held strain, and d for a free crystal. Both change sign in the inverted crystal.", "The remaining notes are on the crystal's structure and ground state.", "In our tests on oxides, the gap in r²SCAN with a U missed measured ones by 0.5 eV on average, and was about as often too wide as too narrow.", "r²SCAN+U can choose the wrong magnetic order, or give one to a crystal that really has none."], "caution": "The crystal's structure or ground state is in some doubt; see the notes after the results.", "structure": {"cell": {"a": 6.364, "b": 8.432, "c": 4.773, "beta": 102.69}, "sites": [["Co", "4b", 0, 0.1906, 0], ["V", "2a", 0.2526, 0, 0.5962], ["P", "2a", 0.722, 0, 0.4071], ["O", "2a", 0.1181, 0, 0.2426], ["O", "2a", 0.5227, 0, 0.5426], ["O", "2a", 0.9134, 0, 0.6725], ["O", "4b", 0.2224, 0.3501, 0.2265], ["O", "4b", 0.2575, 0.171, 0.7883]], "relaxed_in": "r²SCAN+U (U = 2.3 eV on Co and 1 eV on V)", "starting_structure": "a calculated one from the Open Quantum Materials Database"}, "values": {"largest_longitudinal_e_C_per_m2": 2.14, "largest_longitudinal_d_pC_per_N": 20.6, "largest_shear_d_pC_per_N": 25.2, "size_of_hydrostatic_d_pC_per_N": 6.9, "largest_longitudinal_g_mV_m_per_N": 110, "largest_thickness_coupling_k2_percent": 15.9, "largest_shear_thickness_coupling_k2_percent": 19.2, "largest_clamped_film_e31f_C_per_m2": 1.72, "largest_harvesting_figure_GPa": 17.9, "e_C_per_m2": {"e11": 1.81, "e12": -0.22, "e13": 0.01, "e15": -0.78, "e24": 0.19, "e26": 0.45, "e31": -0.36, "e32": 0.18, "e33": 0.2, "e35": 0.26}, "d_pC_per_N": {"d11": 15.5, "d12": -3.9, "d13": -4.8, "d15": -21.0, "d24": 3.7, "d26": 13.1, "d31": -4.0, "d32": 0.9, "d33": 2.2, "d35": 6.5}, "elastic_constants_GPa": {"C11": 194, "C12": 85.8, "C13": 103, "C22": 179, "C23": 116, "C33": 203, "C44": 67.6, "C55": 46.5, "C66": 35.8, "C15": 18.6, "C25": 14.8, "C35": 8.1, "C46": -4.6}}, "ground_state": {"method": "r²SCAN+U", "program": "dft", "energy_above_hull_meV_per_atom": 9, "magnetic_order": "ferromagnetic", "kind_of_order_is_decided_in_this_method": false}, "notes_on_the_results": {"notes": ["The longitudinal e is largest in size along (x, y, z) = (−0.95, 0.00, 0.31), at −2.14 C/m². Of that, −0.06 comes from the electrons with the atoms held, and −2.08 from the atoms' shifts.", "A plate's most nearly longitudinal thickness vibration has a coupling k² of up to 15.9%, with the plate's normal along (x, y, z) = (−0.94, 0.00, 0.34). Along it, the static permittivity with the cell held is 15.6, and the stiffness against stretching is 173 GPa. A shear thickness vibration's k² is up to 19.2%, with the normal along (x, y, z) = (0.95, 0.00, 0.30). Its motion is along (x, y, z) = (−0.32, 0.00, 0.95), with an e of 1.01 C/m² in size and a stiffness at zero field of 41.7 GPa. The static permittivity along that normal is 11.6.", "In a film that its substrate holds in the plane, the transverse coefficient e₃₁,f, which is the charge on its faces for a stretch in the plane, is up to 1.72 C/m² in size, with the film's normal along (x, y, z) = (−0.92, 0.00, 0.39). With that normal, e₃₁,f is +1.72 C/m² for a stretch along (x, y, z) = (0.39, 0.00, 0.92), against +1.26 for one across that. Of the +1.72, +0.19 comes from the electrons with the atoms held, and +1.53 from the atoms' shifts, to which the vibration at 329 cm⁻¹ (64% O and 26% V, by kinetic energy) gives +0.79. The harvesting figure e₃₁,f²/ε is up to 17.9 GPa, with the normal along (x, y, z) = (−0.92, 0.00, 0.38), where the film's relative permittivity is 18.7.", "In size, the largest longitudinal d is 20.6 pC/N, along (x, y, z) = (−0.93, 0.00, 0.36). The largest voltage coefficient g of a plate with electrodes on its faces, which is d over the free crystal's permittivity, both along its normal, is 110 mV m/N, along (x, y, z) = (−0.95, 0.00, 0.33). The largest shear coefficient of any cut is 25.2 pC/N in size, with the field along (x, y, z) = (0.97, 0.00, 0.24), and the shear in a plane that contains the field. The hydrostatic coefficient, which is the polarisation that an equal pressure on all sides gives, is 6.9 pC/N in size.", "For comparison, the crystal was relaxed again and calculated wholly in PBEsol, with a U of 3.32 eV on Co and 2.4 eV on V. Its volume there is 0.8% smaller. Its gap on the k-mesh is then 1.94 eV. That gives a largest longitudinal e of 1.86 C/m² and d of 16.2 pC/N. That relaxation, and any run in PBEsol with phonons or Berry phases, count in this record's times, but not in its values.", "The remaining notes are on the crystal's structure and ground state.", "The magnetic order is undecided, since the lowest states are too close to rank with confidence."]}, "run_times": {"this_property": ["r²SCAN+U finite-difference Γ-point phonons with their ground state (11 atoms, 135 k-points, spin-polarised): 7.5 min on 16 vCPUs (Intel Xeon).", "r²SCAN+U single point with Berry-phase polarisation, 43 runs (11 atoms, spin-polarised): from 7 s to 44 s (both of those: 6×6×6 k-mesh) on 16 vCPUs, summing to 18 min.", "r²SCAN+U single point with Berry-phase polarisation, 5 runs (11 atoms, 150 k-points, spin-polarised): 54 to 61 s each on 4 vCPUs (Intel Xeon), summing to 4.7 min.", "HSE06 single point (11 atoms, 36 k-points, spin-polarised): 1.8 min on 16 vCPUs (Intel Xeon).", "HSE06 DFPT permittivity and Born charges with their ground state (11 atoms, 36 k-points, further k-points of its own for the field's response, spin-polarised): 8.7 min on 16 vCPUs (Intel Xeon).", "PBEsol+U single point, 5 runs (11 atoms, spin-polarised): from 8 s (48 k-points, light settings) to 51 s (324 k-points) on 4 vCPUs (Intel Xeon), summing to 1.9 min.", "PBEsol+U search for the lowest filling of the orbitals, 2 runs (11 atoms, 3×3×3 k-mesh, spin-polarised, light settings): 13 to 50 s each on 4 vCPUs (Intel Xeon).", "PBEsol+U relaxation (11 atoms, 80 k-points, spin-polarised, 6 steps): 38 s on 4 vCPUs (Intel Xeon).", "PBEsol+U single point with band energies, 2 runs (11 atoms, 324 k-points, spin-polarised): 16 s (bands at 148 k-points) and 19 s (bands at 49 k-points) on 16 vCPUs.", "PBEsol+U single point with band energies (11 atoms, 324 k-points, bands at 11 k-points, spin-polarised): 51 s on 4 vCPUs (Intel Xeon).", "PBEsol+U DFPT Γ-point phonons, permittivity and Born charges with their ground state (11 atoms, 135 k-points, 240-point k-mesh for the field's response in a reduced basis, 600-point k-mesh for the sum of the electric susceptibility, spin-polarised): 7.0 min on 16 vCPUs (Intel Xeon).", "PBEsol+U single point with Berry-phase polarisation, 5 runs (11 atoms, 7×7×7 k-mesh, spin-polarised): 57 to 72 s each on 4 vCPUs (Intel Xeon), summing to 5.6 min.", "PBEsol+U single point with Berry-phase polarisation, 4 runs (11 atoms, 7×7×7 k-mesh, spin-polarised): 14 to 37 s each on 16 vCPUs, summing to 84 s.", "Together these used 13 vCPU-hours."]}}